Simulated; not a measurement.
{"formula": "CsGd(SO4)2", "space_group": "R32", "property": "Mössbauer parameters", "of": {"nucleus": "155Gd"}, "method": {"name": "r²SCAN", "program": "dft", "known_error": "In our tests its isomer shifts missed 17 measured ones by 0.02 mm/s on average, of a range of 0.7."}, "notes": ["The parameters are for atoms at rest. Velocities are for the γ ray of 86.5 keV. The coupling is eQVzz, for the ground level's tabulated quadrupole moment Q of +1270 mb (Stone, IAEA, INDC(NDS)-0833, 2021).", "The isomer shift is against a source in SmPd₃, from the density at the nucleus by a straight line that is fitted to the measured shifts of 17 sites. Thirteen of those sites are in closely related silicides, and none is in an oxide. In our tests on three metals, Vzz was 0.4 to 1.6 times the measured one.", "Spin–orbit coupling is left out, which can move the gradients at and beside Gd. In our tests it moved some heavy elements' by next to nothing, and Bi's in Bi₂Se₃ by over half.", "The gradients are those of the magnetic state, whose order, uneven filling of the orbitals or slight distortion can give a site a gradient or an asymmetry that the structure's symmetry forbids.", "The remaining notes are on the crystal's structure and ground state.", "The gap in r²SCAN is typically 20 to 30% too narrow, by our tests.", "r²SCAN can choose the wrong magnetic order, or give one to a crystal that really has none."], "caution": "The crystal's structure or ground state is in some doubt; see the notes after the results.", "structure": {"cell": {"a": 5.151, "c": 26.817}, "sites": [["Cs", "3a", 0, 0, 0], ["Gd", "3b", 0, 0, 0.5], ["S", "6c", 0, 0, 0.2397], ["O", "6c", 0, 0, 0.2938], ["O", "18f", 0.0492, 0.6374, 0.8868]], "relaxed_in": "r²SCAN", "starting_structure": "a calculated one, made by putting other elements into a structure from the Materials Project or the Crystallography Open Database and relaxing it with the learned potential PET-OMat"}, "values": {"sites": {"Gd": {"isomer_shift_mm_per_s": 0.57, "quadrupole_coupling_mm_per_s": -6.22, "Vzz_1e21_V_per_m2": -14.1, "asymmetry": 0, "Vzz_axis": "along c"}}}, "ground_state": {"method": "r²SCAN", "program": "dft", "energy_above_hull_meV_per_atom": 12, "magnetic_order": "ferromagnetic", "kind_of_order_is_decided_in_this_method": false}, "notes_on_the_results": {"notes": ["No hyperfine field is given, since in our tests at Eu and Gd its contact part was 3 to 8 times the whole measured field.", "The remaining notes are on the crystal's structure and ground state.", "The crystal lies 12 meV per atom above another structure of this formula, one built by analogy with a form of CsYS₂O₈, in space group P-3.", "The magnetic order is undecided, since the lowest states are too close to rank with confidence."]}, "run_times": {"this_property": ["r²SCAN single point with electric field gradients (12 atoms, 196 k-points, spin-polarised): 63 s on 4 vCPUs (Intel Xeon)."]}}